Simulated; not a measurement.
{"fragment": "AlI3", "formula": "AlI3", "covered_by": "Ni*, 21 in the cell, or 22.4 a nm²", "face": "NiAl(110)", "about": "Part of a network of reactions for the thermal atomic layer deposition of NiAl on itself. The slab was cut from the crystal at rev-vdW-DF2's lattice (a = 2.881 Å), and is 6.2 Å thick, with its lowest 50% of atoms held and Al and Ni outermost. In rev-vdW-DF2 it had the lowest surface energy of 8 endings of 5 low-index faces that aren't polar, each in its smallest cell, at chemical potentials midway between those of the film's equilibria with its two neighbouring solids. In rev-vdW-DF2's tests of this slab with Cl, CO and an adatom, a finer k-mesh than the energies' moved an energy of adsorption by up to 0.02 eV (1.2%), a wider cell (where the site was the same) by 0.01 eV (1.1%), and more held layers by 0.04 eV (2.9%), where the percentages are of those energies' mean size.", "method": "Plane-wave PAW DFT in our DFT code. rev-vdW-DF2 made the structures and vibrations, from starts that learned potentials proposed, and r²SCAN+rVV10, optB88-vdW and RPBE are single points on those structures. optB88-vdW is close kin to rev-vdW-DF2, so their agreement shows little. RPBE has no dispersion, so it binds large fragments too weakly, to the slab and to each other. A star marks what is adsorbed. Energies are electronic, with no zero-point energy unless they say so. PET-MAD ran with D3 dispersion. The slab is Al32Ni32, with its lowest 32 atoms held, in a cell of 0.94 nm² by 25 Å, with a dipole correction. Its k-mesh is 2×2 shifted for structures and 3×3 for energies, which are extrapolated from a Gaussian smearing of 0.2 eV. Each energy had a search for lower electronic states. rev-vdW-DF2's also tested for a magnet, and the other methods have spin only where it found one. In a bond or a structure the slab's atoms are marked (s) and the layer's (l), and z is from the slab's highest atom under the layer alone. Atoms count as bonded within 1.22 times the sum of their covalent radii plus 0.1 Å, and hollows of different stacking aren't told apart. The layer serves as the surface. Its atoms stay near their places in the lowest arrangement found in which all touch the slab, and none of the slab's moves by over about 1.8 Å. Each energy is taken against that layer alone. Whatever the equation names is added to the whole layer. Whether such a layer would form, or last at a process's temperature, isn't tested here.", "the_layer_alone_in_rev-vdW-DF2": {"copies_by_their_bonds": {"Ni to 1 Al and 1 Ni": 8, "Ni to 2 Al and 1 Ni": 6, "Ni to 1 Al": 4, "Ni to 2 Al and 2 Ni": 2, "Ni to 1 Ni": 1}, "contacts_of_bonding_length_between_copies": {"Ni–Ni": 63}}, "known_errors": ["Against 9 binding energies of H, O and small molecules on Ru, Rh and Ir, derived from measurements, the mean absolute error was 0.33 eV (29% of the mean size) in rev-vdW-DF2, 0.49 (43%) in r²SCAN+rVV10, 0.33 (29%) in optB88-vdW and 0.29 (25%) in RPBE. In rev-vdW-DF2, all of them were too strong. RPBE's error is mostly that of NH₃ and two alkanes, which it binds too weakly or not at all. In rev-vdW-DF2, 7 differences between them of over 0.2 eV (0.61 on average) were 25% off, and 100% had the right sign. So rev-vdW-DF2 missed our pass mark (0.2 eV and 25%, with differences under 50% off and 85% right in sign). Trends between faces are barely tested. No measured case had a halogen, a precursor or a large ligand, or was on Mo or a compound.", "In all 26 whole reactions that were checked against tabulated enthalpies (of metal halides, carbonyls and RuO₄), all four methods put the way from the gaseous precursor to the film too far uphill, by a mean 1.6 to 1.9 eV a molecule (47% to 57% of the mean size). Their spread doesn't show this error, and how it's shared among the steps is unknown.", "That check is of clean faces. Among spectators only two values were checked, water's binding among O on Ru and CO's barrier to burning among O on Rh (with 0.44 of a layer, against the measured 0.5), and the mean absolute error was 0.18 eV (20% of the mean size) in rev-vdW-DF2, 0.33 (37%) in r²SCAN+rVV10, 0.18 (21%) in optB88-vdW and 0.27 (30%) in RPBE. These are too few for a pass.", "A lower arrangement may exist. A fragment that is no step's reactant has seldom had such a start.", "Of 161 random states and tops on covered faces, a search twice as long from another seed found one lower by over 0.1 eV for 29 (18%), by 1.12 eV at most, and only a higher one for 25. It found one for 1 of the 2 that had none.", "In 14 random cases with no spin in the narrower cells, VASP's r²SCAN+rVV10 gave the saddles' heights over their two ends within 0.008 eV of this program's on average (1.0% of their mean size), and 0.04 eV at worst."], "search": "The learned potential PET-MAD relaxed 112 starts, and then 64 changes to the lowest. The starts brought the free molecule down onto the layer, and as that could bond its centre to the surface, 48 more were docked. Another learned potential relaxed the lowest again, with more starts. DFT relaxed 3 of the proposed structures.", "outcome": "No minimum was found in which it and the layer both stay whole. In rev-vdW-DF2 the lowest of the starts that broke gave AlI* + 2 I*.", "run_times": ["a search for a fragment's layers with the learned potential PET-MAD (86 atoms): 1,406 s on 16 vCPUs (AMD EPYC).", "anneals by molecular dynamics, and relaxations with a learned potential, and not DFT (85 atoms): 86 s on one shared H100.", "relaxations with a learned potential, and not DFT, 2 runs (85 to 89 atoms): 1 to 33 s each on one shared H100.", "rev-vdW-DF2 relaxation of a slab in our DFT code, 7 runs (85 to 89 atoms): 142 to 2,386 s each on 16 vCPUs (AMD EPYC, Intel Xeon).", "rev-vdW-DF2 single point on a slab in our DFT code, with a search for lower electronic states, 3 runs (85 atoms): 182 to 466 s each on 16 vCPUs (AMD EPYC, Intel Xeon).", "a search for a fragment's poses with the learned potential PET-MAD (89 atoms): 1,558 s on 16 vCPUs (Intel Xeon).", "r²SCAN+rVV10 single point on a slab in our DFT code, with a search for lower electronic states (85 atoms): 1,963 s on 16 vCPUs (Intel Xeon).", "optB88-vdW single point on a slab in our DFT code, with a search for lower electronic states (85 atoms): 643 s on 16 vCPUs (AMD EPYC).", "RPBE single point on a slab in our DFT code, with a search for lower electronic states (85 atoms): 316 s on 16 vCPUs (AMD EPYC)."]}